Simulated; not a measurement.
{"subject": "Diffusion of one Ru adatom on Rh(111) with a quarter monolayer of S", "series": ["Adatoms on Rh(111) with a quarter monolayer of S, in which the adatom changes", "Ru adatoms on Rh(111), with a quarter monolayer of an adsorbate, in which the adsorbate changes"], "substrate": "The cell has Rh₆₄S₄ and one adatom, in 10.69 × 10.69 Å at 60°, and is 23.6 Å high. It was cut from the fcc crystal (a = 3.780 Å in PBEsol), with close-packed rows along x, and its lowest 32 atoms are held. The added element's arrangement is a chosen model, p(2×2) and begun in the fcc hollows, and wasn't compared with others, such as mixed, clustered or misfitted ones. The clean slab was relaxed in each semilocal method, also from one random shake, which found nothing lower by over 0.02 eV. The lowest site's slab was also relaxed without its adatom. It ended under that clean slab, by 0.24 eV in PBEsol (with atoms moved by up to 1.5 Å), 0.12 eV in r²SCAN+rVV10 (with atoms moved by up to 1.5 Å) and 0.21 eV in RPBE (with atoms moved by up to 1.6 Å). So there adsorption energies count from that reconstructed layer, which this cell's size may select, and whose arrangement the site may or may not share. The clean surface's other values, the changes from it and the names of places are of the first structure. No other reconstruction was tried, whatever the real face does.", "method": {"PBEsol": "Plane-wave PAW in the DFT code, with a cutoff of 420 eV (the middle of a smooth one), 3 × 3 k-points centred on Γ, Gaussian smearing of 0.15 eV extrapolated to zero, and a dipole correction. Spin is collinear, with a free moment. Each site and saddle is converged to 0.03 eV/Å on DFT's own forces, and each saddle's DFT curvature along its path is negative or nearly zero, unless a doubt says otherwise. Forces had an SCF tolerance of 1e-6 eV an atom, which is looser than the default. Each energy had the default, and the program's search for lower electronic states. In a magnetic slab that search keeps the order of the slab's moments.", "r²SCAN+rVV10": "Converged in the same way at its own lattice constant (+0.2%), with a cutoff of 450 eV. PBEsol's points didn't give its barriers, so it had a search of its own, from those paths.", "RPBE": "Converged in the same way at its own lattice constant (+1.9%), with a cutoff of 420 eV. Its points began at PBEsol's, and it had no search of its own for other sites or paths.", "search": "The learned potential PET-MAD-S v1.6.0 and then PET-OMAD-S v1.0.0, corrected to this case's 184 PBEsol points, proposed the structures. From 9 unlike places it found 36 sites and traced 204 paths between sites. Exchange with the surface's atoms isn't covered. Every energy here is DFT's, but which sites a saddle joins, and the stability of each point in other directions, rest on that corrected potential.", "left_out": "The energies have no zero-point or thermal part, and no spin–orbit coupling. The cell is neutral, and the surface has no defects but those named."}, "known_errors": ["No measurement on a strained, capped, alloyed or partly covered metal was compared. Against 87 measured barriers on flat faces, mostly of metals, r²SCAN+rVV10's median error is 26% (0.08 eV), more often too high than too low, which misses our mark of 20%. Between cases that share an adatom or a substrate and differ by over 0.1 eV, it has the right order in 169 of 186 pairs, with a mean error of 47% of the mean difference. The measurements have errors too, and those of different laboratories sometimes differ severalfold. On the 67 that all three have, the median errors are 25% in r²SCAN+rVV10, 26% in PBEsol and 19% in RPBE.", "Against 26 measured adsorption energies of metal atoms, nearly all on metals, r²SCAN+rVV10's median error is 26% (0.53 eV; always guessing the measured median gives 15%), and it binds too strongly in 21. That misses our mark of 10%.", "A harder search from other starts, begun on another potential, was made for 24 random cases of this sort. It changed none of 31 barriers by over 0.03 eV, and 2 more had a value in only one of the searches. Rearranged structures are only met by chance, and it met one over 0.1 eV below the usual search's lowest in 1 of those cases. In one its lowest site was 1.6 eV (20%) higher.", "In 15 random cases on flat metals, two more layers with a finer k-mesh and more vacuum changed barriers by a mean of 0.01 eV (2% of their mean size) and at most 0.03 eV, and adsorption energies by a mean of 0.04 eV (1% or less of their mean size) and at most 0.14 eV. In 1 case the larger cell gave no barrier. In one more the two cells' lowest sites were unlike structures, 2.8 eV apart.", "In 11 random cases on flat metals, a wider cell changed barriers by a mean of 0.01 eV (3% of their mean size) and at most 0.07 eV, and adsorption energies by a mean of 0.04 eV (1% of their mean size) and at most 0.11 eV. In one more the two cells' lowest sites were unlike structures, 1.1 eV apart."], "meanings": "An adsorption energy is from the clean slab and the free atom, and is negative where the atom binds. A barrier for hopping is the highest saddle on the lowest route that was found from the adatom's lowest site to a copy of it, less that site's energy. A structure counts as rearranged, and not as a site, if an atom of the slab has left its place, or if the adatom lies over 2 Å below where it would touch the slab from above (by covalent radii). The capping S isn't counted in that height, so a site may lie between the caps or under them. At a site the S may have moved to the next hollow, but not off the slab.", "doubts": ["Some of these results are doubtful; see the notes after them."], "energies_eV": {"barrier for hopping, in the easiest direction": {"PBEsol": 0.55, "r²SCAN+rVV10": 0.5, "RPBE": 0.504}, "adsorption energy": {"PBEsol": -5.659, "r²SCAN+rVV10": -4.844, "RPBE": -4.112}, "adsorption energy in the rearranged structure": {"PBEsol": -5.803}}, "agreement_between_methods": ["The barrier for hopping spans 0.050 eV among these 3 methods, or 10% of their mean size.", "The adsorption energy spans 1.547 eV among these 3 methods, or 32% of their mean size.", "They agree on the sign of each energy that more than one of them gives."], "rates_per_second": {"about": "At 25, 100, 250 and 400 °C, for crossing one copy of that saddle from the site that its barrier counts from, by transition-state theory with no tunnelling or recrossing. The prefactors haven't been checked against measurements, and an error of 0.1 eV in a barrier changes a rate 49-fold at 25 °C and 5.6-fold at 400 °C.", "hopping, in the easiest direction": {"prefactor": "6.2e12, 7.8e12, 1.1e13, 1.4e13 (assumed to be kT/h, so these rates may be tenfold off or more)", "PBEsol": "3.1e3, 2.9e5, 5.5e7, 1.1e9", "r²SCAN+rVV10": "2.2e4, 1.4e6, 1.7e8, 2.5e9", "RPBE": "1.9e4, 1.2e6, 1.5e8, 2.4e9", "fastest_over_slowest": "7, 4.7, 3, 2.4"}}, "routes_in_PBEsol": {"barrier for hopping, in the easiest direction": "Routes of this height span the whole plane. On the corrected potential one of them has 8 moves, of 0.0, 0.5, 1.7, 0.5, 0.1, 1.2, 1.2 and 0.0 Å, and advances by (5.3, 0.0) Å. A move of under 0.3 Å is the surface's own rearrangement, such as a dimer's flip. At its highest saddle it is mostly the surface's atoms that move."}, "sites_and_saddles_in_PBEsol": {"lowest site": {"nearest_neighbours_A": "1 S at 2.35, 1 S at 2.38, 1 Rh at 2.41, 2 Rh at 2.54", "height_over_the_clean_slab's_outermost_atom_A": 0.31, "most_displaced_atom_of_the_slab": "S, by 1.54 Å, with its neighbours 2 Rh at 2.23, 1 Rh at 2.24 Å", "adatom's_Bader_charge_e": 0.35, "adatom's_Hirshfeld_moment_muB": 0.6, "cell's_moment_muB": 0.96, "change_in_the_work_function_eV": -0.41, "atoms_around_the_adatom_A": "Ru 0.00 0.00 0.00; S 2.35 0.04 -0.18; S -2.37 0.00 -0.19; Rh 0.02 1.48 -1.90; Rh -1.30 -0.97 -1.96; Rh 1.33 -0.96 -1.95; Rh -2.64 1.42 -1.93; Rh 2.67 1.43 -1.93; Rh 0.01 -3.23 -1.99"}, "saddle of the hop": {"energy_over_the_lowest_site_eV": 0.55, "nearest_neighbours_A": "1 S at 2.36, 1 S at 2.38, 1 Rh at 2.39, 1 Rh at 2.54, 1 Rh at 2.55", "height_over_the_clean_slab's_outermost_atom_A": 0.31, "most_displaced_atom_of_the_slab": "S, by 0.71 Å", "adatom's_Bader_charge_e": 0.36, "adatom's_Hirshfeld_moment_muB": 0.44, "cell's_moment_muB": 0.65, "adatom's_rough_share_of_the_motion_along_the_path": 0.0, "atoms_around_the_adatom_A": "Ru 0.00 0.00 0.00; S -2.35 0.03 -0.17; S 2.37 0.01 -0.18; Rh -0.02 1.44 -1.90; Rh 1.30 -0.98 -1.95; Rh -1.34 -0.99 -1.94; Rh 2.69 1.43 -1.93; Rh -2.69 1.44 -1.91; Rh -0.03 -3.25 -1.90"}, "other site 1": {"energy_over_the_lowest_site_eV": 0.034, "nearest_neighbours_A": "1 S at 2.36, 1 S at 2.38, 1 Rh at 2.39, 1 Rh at 2.54, 1 Rh at 2.55", "height_over_the_clean_slab's_outermost_atom_A": 0.3, "most_displaced_atom_of_the_slab": "S, by 1.51 Å, with its neighbours 1 Rh at 2.23, 2 Rh at 2.24 Å", "adatom's_Bader_charge_e": 0.36, "adatom's_Hirshfeld_moment_muB": 0.54, "cell's_moment_muB": 0.81, "change_in_the_work_function_eV": -0.4, "atoms_around_the_adatom_A": "Ru 0.00 0.00 0.00; S 2.35 0.03 -0.17; S -2.37 -0.01 -0.18; Rh 0.02 1.46 -1.90; Rh -1.30 -0.99 -1.95; Rh 1.33 -0.98 -1.94; Rh -2.67 1.42 -1.92; Rh 2.70 1.43 -1.92; Rh 0.01 -3.26 -1.89"}, "other site 2": {"energy_over_the_lowest_site_eV": 0.035, "nearest_neighbours_A": "1 S at 2.36, 1 S at 2.37, 1 Rh at 2.40, 2 Rh at 2.54", "height_over_the_clean_slab's_outermost_atom_A": 0.31, "most_displaced_atom_of_the_slab": "S, by 1.53 Å, with its neighbours 1 Rh at 2.23, 2 Rh at 2.24 Å", "adatom's_Bader_charge_e": 0.36, "adatom's_Hirshfeld_moment_muB": 0.53, "cell's_moment_muB": 0.82, "atoms_around_the_adatom_A": "Ru 0.00 0.00 0.00; S 2.36 0.02 -0.17; S -2.36 0.01 -0.18; Rh 0.00 1.45 -1.91; Rh 1.32 -0.99 -1.94; Rh -1.30 -0.96 -1.96; Rh 2.69 1.41 -1.92; Rh -2.69 1.41 -1.93; Rh 0.02 -3.27 -1.90"}, "other site 3": {"energy_over_the_lowest_site_eV": 0.038, "nearest_neighbours_A": "2 S at 2.25, 1 Rh at 2.35, 1 S at 2.38", "height_over_the_clean_slab's_outermost_atom_A": 0.39, "most_displaced_atom_of_the_slab": "S, by 1.54 Å, with its neighbours 1 Rh at 2.23, 2 Rh at 2.24 Å", "adatom's_Bader_charge_e": 0.44, "adatom's_Hirshfeld_moment_muB": 0.0, "atoms_around_the_adatom_A": "Ru 0.00 0.00 0.00; S 1.68 -1.49 -0.14; S -1.68 -1.49 -0.13; Rh -0.01 -0.67 -2.25; S 0.01 2.36 -0.26; Rh -1.34 1.67 -1.96; Rh 1.36 1.69 -1.95; Rh 2.70 -0.62 -1.96; Rh -2.72 -0.63 -1.95; Rh 1.34 -2.90 -1.93; Rh -1.37 -2.92 -1.91"}, "rearranged structure": {"energy_over_the_lowest_site_eV": -0.144, "nearest_neighbours_A": "1 S at 2.27, 1 S at 2.33, 1 S at 2.36, 1 Rh at 2.58, 1 Rh at 2.60, 1 Rh at 2.63", "height_over_the_clean_slab's_outermost_atom_A": 0.4, "most_displaced_atom_of_the_slab": "S, by 2.90 Å, with its neighbours 1 Rh at 2.26, 1 Rh at 2.27, 1 Ru at 2.27, 1 Rh at 2.63 Å", "adatom's_Bader_charge_e": 0.42, "adatom's_Hirshfeld_moment_muB": 0.0, "atoms_around_the_adatom_A": "Ru 0.00 0.00 0.00; S -2.25 -0.22 -0.24; S 1.22 -1.96 -0.29; S 1.01 2.11 -0.29; Rh 1.31 0.76 -2.09; Rh -0.11 -1.56 -2.07; Rh -1.42 0.83 -2.06; Rh 2.64 -1.53 -2.00; Rh -0.10 3.13 -1.98; Rh -2.76 -1.56 -1.99"}}, "in_the_other_searches": {"r²SCAN+rVV10": {"lowest site": {"nearest_neighbours_A": "1 Rh at 2.39, 1 S at 2.41, 1 S at 2.44, 1 Rh at 2.57, 1 Rh at 2.58", "size_of_the_adatom's_moment_muB": 1.86}, "saddle of the easiest hop": {"nearest_neighbours_A": "1 Rh at 2.40, 1 S at 2.43, 1 S at 2.44, 2 Rh at 2.58", "size_of_the_adatom's_moment_muB": 1.89}}}, "clean_surface": {"work_function_eV": {"PBEsol": 5.27, "r²SCAN+rVV10": 5.38, "RPBE": 5.15}, "largest_Hirshfeld_moment_of_an_atom_muB": {"PBEsol": 0.0, "r²SCAN+rVV10": 0.55, "RPBE": 0.0}}, "free_atom": {"moment_muB": {"PBEsol": 4.0, "r²SCAN+rVV10": 4.0, "RPBE": 4.0}}, "notes_on_the_results": {"doubts": ["The search in r²SCAN+rVV10 ended with a site or path that DFT hadn't converged and that might change a barrier.", "The search in PBEsol and r²SCAN+rVV10 stopped at its limit of paths or time, with rival routes untraced, so a barrier may be too high, and the direction that is called the easiest is only the easiest that was found.", "PBEsol converged on a lower minimum than the one given, which the search's last paths don't include, so it may have missed a lower site.", "The search met a structure in which the atom has gone beneath the surface, or displaced or reacted with its atoms, and which is 0.14 eV lower in PBEsol. So any barriers are those of a metastable adatom, and the barrier to that structure, which wasn't calculated, may be lower.", "For the saddle of the hop, the program warned in r²SCAN+rVV10 that it couldn't confirm the electronic state as the lowest.", "The methods give the adatom unlike spins at its lowest site, with 0.6 μB in PBEsol, 1.9 μB in r²SCAN+rVV10 and 1.2 μB in RPBE.", "The clean slab is magnetic in r²SCAN+rVV10 (up to 0.55 μB on an atom), but not in PBEsol and RPBE. That magnetism may be an error of the functional, which its values then carry."]}, "run_times": ["r²SCAN+rVV10 relaxation of a bulk metal in the DFT code (1 atoms): 9 s on 8 vCPUs (AMD EPYC).", "r²SCAN+rVV10 relaxation of a clean slab (68 atoms): 1,399 s on 16 vCPUs (AMD EPYC).", "PBEsol relaxation of a bulk metal in the DFT code (1 atoms): 8 s on 8 vCPUs (AMD EPYC).", "PBEsol relaxation of a clean slab, 2 runs (68 atoms): 77 to 306 s each on 16 vCPUs (AMD EPYC).", "search for sites and paths on the learned potential PET-MAD-S v1.6.0 (69 atoms): 167 s on 8 vCPUs (AMD EPYC).", "PBEsol single points that steer the search in the DFT code, 62 runs (69 atoms): 118 to 550 s each on 16 vCPUs (AMD EPYC, AMD EPYC 9755, Intel Xeon, Intel Xeon 6975P-C).", "search for sites and paths on the learned potential PET-OMAD-S v1.0.0, corrected to the DFT points so far (69 atoms): 2,229 s on 8 vCPUs (AMD EPYC).", "search for sites and paths on the learned potential PET-OMAD-S v1.0.0, corrected to the DFT points so far, 17 runs (69 atoms): 2,073 to 19,942 s each on 16 vCPUs (AMD EPYC, Intel Xeon).", "PBEsol points that settle a minimum, and its search for lower states, in the DFT code, 8 runs (69 atoms): 340 to 754 s each on 16 vCPUs (AMD EPYC, AMD EPYC 9755, Intel Xeon, Intel Xeon 6975P-C).", "PBEsol points that settle a saddle, and its search for lower states, in the DFT code, 14 runs (69 atoms): 395 to 1,390 s each on 16 vCPUs (AMD EPYC, AMD EPYC 9755, Intel Xeon, Intel Xeon 6975P-C).", "PBEsol single point of a clean slab, with the search for lower states, in the DFT code (68 atoms): 312 s on 16 vCPUs (AMD EPYC).", "PBEsol states of a free atom in the DFT code (1 atoms): 14 s on 8 vCPUs (AMD EPYC).", "r²SCAN+rVV10 single point of a clean slab, with the search for lower states, in the DFT code (68 atoms): 525 s on 16 vCPUs (AMD EPYC).", "r²SCAN+rVV10 states of a free atom in the DFT code (1 atoms): 40 s on 8 vCPUs (AMD EPYC).", "r²SCAN+rVV10 points that settle a minimum, and its search for lower states, in the DFT code, 3 runs (69 atoms): 1,460 to 4,317 s each on 16 vCPUs (AMD EPYC 9755, Intel Xeon 6975P-C).", "r²SCAN+rVV10 points that settle a saddle, and its search for lower states, in the DFT code, 3 runs (69 atoms): 2,153 to 5,297 s each on 16 vCPUs (AMD EPYC 9755, Intel Xeon Platinum 8488C).", "r²SCAN+rVV10 single points that steer the search in the DFT code, 45 runs (69 atoms): 19 to 57 s each on one H100.", "r²SCAN+rVV10 points that settle a minimum, and its search for lower states, in the DFT code, 4 runs (69 atoms): 99 to 148 s each on one H100.", "r²SCAN+rVV10 points that settle a saddle, and its search for lower states, in the DFT code, 7 runs (69 atoms): 58 to 159 s each on one H100.", "RPBE relaxation of a bulk metal in the DFT code (1 atoms): 8 s on 8 vCPUs (AMD EPYC).", "RPBE relaxation of a clean slab, 2 runs (68 atoms): 191 to 401 s each on 16 vCPUs (AMD EPYC, Intel Xeon).", "RPBE single point of a clean slab, with the search for lower states, in the DFT code (68 atoms): 836 s on 16 vCPUs (Intel Xeon).", "RPBE states of a free atom in the DFT code (1 atoms): 16 s on 8 vCPUs (AMD EPYC).", "RPBE points that settle a minimum, and its search for lower states, in the DFT code, 3 runs (69 atoms): 457 to 1,113 s each on 16 vCPUs (AMD EPYC 9755, Intel Xeon 6975P-C, Intel Xeon Platinum 8488C).", "RPBE points that settle a saddle, and its search for lower states, in the DFT code, 3 runs (69 atoms): 724 to 1,219 s each on 16 vCPUs (Intel Xeon 6975P-C, Intel Xeon Platinum 8375C).", "PBEsol relaxation of a clean slab (68 atoms): 15 s on one H100.", "PBEsol single point of a clean slab, with the search for lower states, in the DFT code (68 atoms): 19 s on one H100.", "r²SCAN+rVV10 relaxation of a clean slab (68 atoms): 20 s on one H100.", "r²SCAN+rVV10 single point of a clean slab, with the search for lower states, in the DFT code (68 atoms): 34 s on one H100.", "RPBE relaxation of a clean slab (68 atoms): 13 s on one H100.", "RPBE single point of a clean slab, with the search for lower states, in the DFT code (68 atoms): 23 s on one H100."]}